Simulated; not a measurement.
{"formula": "KGaH2", "space_group": "Cmcm", "property": "spin–orbit splittings at the band edges", "method": {"name": "r²SCAN with spin–orbit coupling", "program": "dft", "known_error": "In our tests on 11 semiconductors with no atom heavier than tellurium, r²SCAN's split-off energies were typically 5% under the measured ones (in Carrier and Wei, arXiv:cond-mat/0403409), while its gaps are usually too narrow, and its spin splittings have had only one test against measurement (Sakano et al., arXiv:1205.3005)."}, "notes": ["The bands, and so the gap, were made self-consistent with spin–orbit coupling, with no atom moved.", "The crystal has an inversion, which with time reversal keeps every level twofold, so no band's spins are split.", "Coordinates of k are in the reciprocal axes of the conventional cell.", "The remaining notes are on the crystal's structure and ground state.", "The gap in r²SCAN is typically 20 to 30% too narrow, by our tests."], "structure": {"cell": {"a": 5.39, "b": 11.803, "c": 4.522}, "sites": [["K", "4c", 0, 0.1478, 0.25], ["Ga", "4c", 0, 0.4511, 0.25], ["H", "8g", 0.2291, 0.3599, 0.25]], "relaxed_in": "r²SCAN", "starting_structure": "a calculated one from the Materials Cloud three-dimensional crystals database, as copied in the data set Massive Atomic Diversity"}, "values": {"r²SCAN_gap_without_the_coupling_eV": 1.46, "r²SCAN_gap_with_the_coupling_eV": 1.46, "valence_top_at": "Γ", "conduction_bottom_at": "zone-boundary point k = (0, 1, 0)", "valence_spin_splitting_meV": 0, "valence_spin_splitting_coefficient_α_eV_Å": 0, "conduction_spin_splitting_meV": 0, "conduction_spin_splitting_coefficient_α_eV_Å": 0}, "ground_state": {"method": "r²SCAN", "program": "dft", "energy_above_hull_meV_per_atom": 0, "magnetic_order": "none"}, "notes_on_the_results": {"notes": ["Without the coupling, neither edge is a threefold level that lies clear of the other bands, so no split-off energy is given."]}, "run_times": {"this_property": ["r²SCAN+SOC single point with band energies (8 atoms, 75 k-points, with a search for the band edges over many further k-points): 6 s on 16 vCPUs (AMD EPYC)."]}}